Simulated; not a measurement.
{"series": "Films of CaZn2Al2 (space group I4/mmm) with diffuse faces", "what_changes": "the face and the current's direction", "about": "These values are gathered from the members' own records, and the series may have further members that aren't given here. A pair of members is compared in the methods that have both. The methods disagree on it if two put it in opposite orders, each by more than any stated margin, and it's otherwise too close to tell if one is within that margin. Signs are counted likewise. A percentage is null where the mean size is within the margin. Agreement between methods doesn't show that they're right.", "quantities": [{"quantity": "the resistivity at 10 nm and 295 K, in µΩ cm", "methods_and_checks": ["Plane-wave PAW DFT, on perfect crystals, each at its functional's own 0 K lattice. Each film or square line is a flawless single crystal at 295 K, with the bulk's bands, and with walls that are assumed to scatter every electron diffusely. Grain boundaries, liners, surface states and confinement are left out, so the narrowest widths only show that model's limit. It's solved in the relaxation-time approximation, in which each state takes the transport time of the nearest patch of the Fermi surface in the bulk's full Boltzmann solution for scattering by phonons. A mean is over 192 evenly spread orientations, as for long grains in series. This model passed its lab check on elemental metals' films. With diffuse faces the main method differed from 16 measured rises in resistivity of thin single-crystal films, of 6 elemental metals and nearly all from one laboratory, by 39% on average (12 too low), where our limit for passing is 50%, and gave about half of the one magnet's. It differed from 12 less certain values by a factor of 1.5 on average. An earlier study of this model missed a stricter limit on more films. Lines are unchecked. No compound has a firm check. The indices count a conventional cell whose a, b and c are 4.10, 4.10 and 11.27 Å."], "members": [{"member": "(001), with the current along [100]", "r²SCAN": 11.2, "PBEsol": 10.9, "RPBE": 12.0}, {"member": "(001), with the current at right angles to [100]", "r²SCAN": 11.2, "PBEsol": 10.9, "RPBE": 12.0}, {"member": "(100), with the current along [010]", "r²SCAN": 13.8, "PBEsol": 13.3, "RPBE": 14.9}, {"member": "(100), with the current at right angles to [010]", "r²SCAN": 14.5, "PBEsol": 14.0, "RPBE": 16.2}, {"member": "(110), with the current along [1-10]", "r²SCAN": 13.6, "PBEsol": 13.4, "RPBE": 14.8}, {"member": "(110), with the current at right angles to [1-10]", "r²SCAN": 15.3, "PBEsol": 14.8, "RPBE": 17.0}, {"member": "(101), with the current along [010]", "r²SCAN": 14.2, "PBEsol": 13.6, "RPBE": 15.2}, {"member": "(101), with the current at right angles to [010]", "r²SCAN": 16.7, "PBEsol": 15.9, "RPBE": 18.2}, {"member": "(111), with the current along [1-10]", "r²SCAN": 13.5, "PBEsol": 13.2, "RPBE": 14.7}, {"member": "(111), with the current at right angles to [1-10]", "r²SCAN": 16.0, "PBEsol": 15.3, "RPBE": 17.6}], "agreement": {"margin": 0.1, "all methods": {"on_each_member's_sign": {"agree": 10, "disagree": 0}, "on_each_pair's_order": {"agree": 41, "disagree": 0, "too_close_to_tell": 4}}, "PBEsol against r²SCAN": {"on_each_member's_sign": {"agree": 10, "disagree": 0}, "on_each_pair's_order": {"agree": 41, "disagree": 0, "too_close_to_tell": 4}, "mean_difference": -0.47, "mean_absolute_difference_as_percent_of_the_mean_size": 3.4, "mean_absolute_difference_in_changes_between_members_as_percent_of_their_mean_size": 10.8}, "RPBE against r²SCAN": {"on_each_member's_sign": {"agree": 10, "disagree": 0}, "on_each_pair's_order": {"agree": 42, "disagree": 0, "too_close_to_tell": 3}, "mean_difference": 1.26, "mean_absolute_difference_as_percent_of_the_mean_size": 9.0, "mean_absolute_difference_in_changes_between_members_as_percent_of_their_mean_size": 19.5}}}]}